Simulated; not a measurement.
{"formula": "Zr3Pd2Zn", "space_group": "P4mm", "property": "Bader charges", "method": {"name": "r²SCAN, with Bader's analysis of the density", "program": "our DFT code", "known_error": "In our tests on over 100 crystals, our DFT code's and VASP's mean charges of an element differed by 0.01 e in the median, and by about 0.3 e at most, in perchlorates, where our DFT code's match a calculation with all the electrons."}, "notes": ["Sites are numbered by element in the order of the structure's list, and are given only where an element's atoms differ by 0.05 e or more.", "A Bader charge is not an oxidation state: in a salt it's usually smaller, and in an alloy it also counts how the atoms share the space.", "Our own script averages the atoms' charges, and gives any maximum of the density on a bond between two like atoms of a non-metal or metalloid to those atoms.", "Electrons between the atoms, as in an electride, count as an atom's unless the density has a maximum there."], "caution": "The crystal's structure or ground state is in some doubt; see the notes after the results.", "values": {"mean_charges_e": {"Zr": 1.05, "Pd": -1.28, "Zn": -0.35}, "charges_of_unlike_sites_e": {"Zr1": 1.34, "Zr2": 0.82, "Zr3": 0.99, "Pd1": -1.1, "Pd2": -1.46}, "mean_basin_volumes_Å3": {"Zr": 16.9, "Pd": 21.8, "Zn": 15.8}, "electrons_outside_the_atoms_per_formula_unit": 0.24}, "structure": {"cell": {"a": 3.303, "c": 10.188}, "sites": [["Zr", "1a", 0, 0, 0], ["Zr", "1a", 0, 0, 0.341], ["Zr", "1b", 0.5, 0.5, 0.5429], ["Pd", "1a", 0, 0, 0.7048], ["Pd", "1b", 0.5, 0.5, 0.1747], ["Zn", "1b", 0.5, 0.5, 0.8345]], "relaxed_in": "r²SCAN", "starting_structure": "a calculated one from the Open Quantum Materials Database"}, "ground_state": {"method": "r²SCAN", "program": "our DFT code", "energy_above_hull_meV_per_atom": 56, "magnetic_order": "ferromagnetic", "kind_of_order_is_decided_in_this_method": false}, "notes_on_the_results": {"notes": ["The density has maxima away from the nuclei, whose 0.24 electrons per formula unit belong to no atom.", "The remaining notes are on the crystal's structure and ground state.", "The magnetic order is undecided, since the lowest states are too close to rank with confidence. DFT often gives a metal weak moments that the real one lacks, so this one's may not be real."]}, "run_times": {"this_property": ["Our DFT code, r²SCAN single point with Bader charges (6 atoms, 968 k-points, spin-polarised): 2.8 min on 4 vCPUs (AMD EPYC)."]}}